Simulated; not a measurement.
{"series": "A free film of a compound in the phase monoclinic (P2₁/c) with (010) faces, 6 layers of cations thick, at its crystal's own lattice, with 2 × (O replaced by NH) on each face of the cell", "what_changes": "the compound", "about": "These values are gathered from the members' own records, and the series may have further members that aren't given here. A pair of members is compared in the methods that have both. The methods disagree on it if two put it in opposite orders, each by more than any stated margin, and it's otherwise too close to tell if one is within that margin. Signs are counted likewise. A percentage is null where the mean size is within the margin. Agreement between methods doesn't show that they're right.", "quantities": [{"quantity": "the mean surface energy of its two faces, against free NH3 and H2O at 0 K, in J/m²", "methods_and_checks": ["Single points, in VASP unless another code is named, on r²SCAN+rVV10 structures that the learned potential PET-MAD searched, at 0 K with static nuclei. One-shot HSE06 is HSE06's energy and levels on r²SCAN+rVV10's orbitals, without self-consistency. It hasn't been checked against measurements. A search with twice the effort, from another seed, found a lower form, by over 0.02 J/m², in 3 of 34 films with an ending or moved ions that keep their phase. The largest gain was 0.09 J/m², or 8% of their mean surface energy. The records give the forms so found, but a film with no such start may have missed as much."], "members": [{"member": "HfO2", "r²SCAN+rVV10": 3.053, "r²SCAN": 2.871, "PBEsol": 2.614, "LDA": 2.841, "one-shot HSE06": 2.614, "HSE06": 2.609}, {"member": "ZrO2", "r²SCAN+rVV10": 2.892, "r²SCAN": 2.726, "PBEsol": 2.499, "LDA": 2.725, "one-shot HSE06": 2.512, "HSE06": 2.515}, {"member": "Hf0.5Zr0.5O2", "r²SCAN+rVV10": 2.965, "r²SCAN": 2.791, "PBEsol": 2.551, "LDA": 2.774, "one-shot HSE06": 2.557, "HSE06": 2.556}], "agreement": {"margin": 0.02, "all methods": {"on_each_member's_sign": {"agree": 3, "disagree": 0}, "on_each_pair's_order": {"agree": 3, "disagree": 0}}, "r²SCAN against r²SCAN+rVV10": {"on_each_member's_sign": {"agree": 3, "disagree": 0}, "on_each_pair's_order": {"agree": 3, "disagree": 0}, "mean_difference": -0.174, "mean_absolute_difference_as_percent_of_the_mean_size": 5.9, "mean_absolute_difference_in_changes_between_members_as_percent_of_their_mean_size": 9.9}, "PBEsol against r²SCAN+rVV10": {"on_each_member's_sign": {"agree": 3, "disagree": 0}, "on_each_pair's_order": {"agree": 3, "disagree": 0}, "mean_difference": -0.415, "mean_absolute_difference_as_percent_of_the_mean_size": 14.0, "mean_absolute_difference_in_changes_between_members_as_percent_of_their_mean_size": 28.6}, "LDA against r²SCAN+rVV10": {"on_each_member's_sign": {"agree": 3, "disagree": 0}, "on_each_pair's_order": {"agree": 3, "disagree": 0}, "mean_difference": -0.19, "mean_absolute_difference_as_percent_of_the_mean_size": 6.4, "mean_absolute_difference_in_changes_between_members_as_percent_of_their_mean_size": 28.0}, "one-shot HSE06 against r²SCAN+rVV10": {"on_each_member's_sign": {"agree": 3, "disagree": 0}, "on_each_pair's_order": {"agree": 3, "disagree": 0}, "mean_difference": -0.409, "mean_absolute_difference_as_percent_of_the_mean_size": 13.8, "mean_absolute_difference_in_changes_between_members_as_percent_of_their_mean_size": 36.6}, "HSE06 against r²SCAN+rVV10": {"on_each_member's_sign": {"agree": 3, "disagree": 0}, "on_each_pair's_order": {"agree": 3, "disagree": 0}, "mean_difference": -0.41, "mean_absolute_difference_as_percent_of_the_mean_size": 13.8, "mean_absolute_difference_in_changes_between_members_as_percent_of_their_mean_size": 41.6}}}, {"quantity": "the film's energy over the compound's usual crystal, against free NH3 and H2O at 0 K, in meV per cation", "methods_and_checks": ["Single points, in VASP unless another code is named, on r²SCAN+rVV10 structures that the learned potential PET-MAD searched, at 0 K with static nuclei. One-shot HSE06 is HSE06's energy and levels on r²SCAN+rVV10's orbitals, without self-consistency. It hasn't been checked against measurements. A search with twice the effort, from another seed, found a lower form, by over 0.02 J/m², in 3 of 34 films with an ending or moved ions that keep their phase. The largest gain was 0.09 J/m², or 8% of their mean surface energy. The records give the forms so found, but a film with no such start may have missed as much."], "members": [{"member": "HfO2", "r²SCAN+rVV10": 836.8, "r²SCAN": 786.8, "PBEsol": 716.5, "LDA": 778.7, "one-shot HSE06": 716.4, "HSE06": 715.0}, {"member": "ZrO2", "r²SCAN+rVV10": 806.3, "r²SCAN": 759.8, "PBEsol": 696.6, "LDA": 759.7, "one-shot HSE06": 700.4, "HSE06": 701.2}, {"member": "Hf0.5Zr0.5O2", "r²SCAN+rVV10": 819.3, "r²SCAN": 771.3, "PBEsol": 704.8, "LDA": 766.6, "one-shot HSE06": 706.6, "HSE06": 706.3}], "agreement": {"margin": 3.0, "all methods": {"on_each_member's_sign": {"agree": 3, "disagree": 0}, "on_each_pair's_order": {"agree": 3, "disagree": 0}}, "r²SCAN against r²SCAN+rVV10": {"on_each_member's_sign": {"agree": 3, "disagree": 0}, "on_each_pair's_order": {"agree": 3, "disagree": 0}, "mean_difference": -48.2, "mean_absolute_difference_as_percent_of_the_mean_size": 5.9, "mean_absolute_difference_in_changes_between_members_as_percent_of_their_mean_size": 11.5}, "PBEsol against r²SCAN+rVV10": {"on_each_member's_sign": {"agree": 3, "disagree": 0}, "on_each_pair's_order": {"agree": 3, "disagree": 0}, "mean_difference": -115.0, "mean_absolute_difference_as_percent_of_the_mean_size": 14.0, "mean_absolute_difference_in_changes_between_members_as_percent_of_their_mean_size": 34.8}, "LDA against r²SCAN+rVV10": {"on_each_member's_sign": {"agree": 3, "disagree": 0}, "on_each_pair's_order": {"agree": 3, "disagree": 0}, "mean_difference": -52.5, "mean_absolute_difference_as_percent_of_the_mean_size": 6.4, "mean_absolute_difference_in_changes_between_members_as_percent_of_their_mean_size": 37.7}, "one-shot HSE06 against r²SCAN+rVV10": {"on_each_member's_sign": {"agree": 3, "disagree": 0}, "on_each_pair's_order": {"agree": 3, "disagree": 0}, "mean_difference": -113.0, "mean_absolute_difference_as_percent_of_the_mean_size": 13.8, "mean_absolute_difference_in_changes_between_members_as_percent_of_their_mean_size": 47.5}, "HSE06 against r²SCAN+rVV10": {"on_each_member's_sign": {"agree": 3, "disagree": 0}, "on_each_pair's_order": {"agree": 3, "disagree": 0}, "mean_difference": -113.0, "mean_absolute_difference_as_percent_of_the_mean_size": 13.8, "mean_absolute_difference_in_changes_between_members_as_percent_of_their_mean_size": 54.8}}}, {"quantity": "the film's gap, in eV", "methods_and_checks": ["Single points, in VASP unless another code is named, on r²SCAN+rVV10 structures that the learned potential PET-MAD searched, at 0 K with static nuclei. One-shot HSE06 is HSE06's energy and levels on r²SCAN+rVV10's orbitals, without self-consistency. The crystals' ionisation energies in HSE06, one-shot or self-consistent, against 9 from photoemission on oxides and GaN: 7% off on average (our mark is 10%), and 3 are too large in size; the changes between them are 71% off (mark 50%), and 24 of 27 go the right way. This missed our marks. A search with twice the effort, from another seed, found a lower form, by over 0.02 J/m², in 3 of 34 films with an ending or moved ions that keep their phase. The largest gain was 0.09 J/m², or 8% of their mean surface energy. The records give the forms so found, but a film with no such start may have missed as much. With hydrogen on the faces, the levels depend on which of several nearly tied arrangements is lowest. In 33 of our first 94 watered films with several forms, those within 0.1 eV of each other differed by over 0.5 eV in the vacuum's step, and by up to 1.9 eV, or 30% of an ionisation energy. One-shot gaps are wider than self-consistent ones by 10% in TiO2, 32% in CeO2, and within 5% of them in our other compounds that had both."], "members": [{"member": "HfO2", "r²SCAN+rVV10": 4.13, "one-shot HSE06": 5.19, "HSE06": 5.09}, {"member": "ZrO2", "r²SCAN+rVV10": 3.94, "one-shot HSE06": 5.03, "HSE06": 4.94}, {"member": "Hf0.5Zr0.5O2", "r²SCAN+rVV10": 3.86, "one-shot HSE06": 4.91, "HSE06": 4.85}], "agreement": {"margin": 0.05, "all methods": {"on_each_member's_sign": {"agree": 3, "disagree": 0}, "on_each_pair's_order": {"agree": 3, "disagree": 0}}, "one-shot HSE06 against r²SCAN+rVV10": {"on_each_member's_sign": {"agree": 3, "disagree": 0}, "on_each_pair's_order": {"agree": 3, "disagree": 0}, "mean_difference": 1.07, "mean_absolute_difference_as_percent_of_the_mean_size": 26.8, "mean_absolute_difference_in_changes_between_members_as_percent_of_their_mean_size": 14.8}, "HSE06 against r²SCAN+rVV10": {"on_each_member's_sign": {"agree": 3, "disagree": 0}, "on_each_pair's_order": {"agree": 3, "disagree": 0}, "mean_difference": 0.983, "mean_absolute_difference_as_percent_of_the_mean_size": 24.7, "mean_absolute_difference_in_changes_between_members_as_percent_of_their_mean_size": 14.8}}}, {"quantity": "the crystal's ionisation energy through the film's faces, as their mean, in eV", "methods_and_checks": ["Single points, in VASP unless another code is named, on r²SCAN+rVV10 structures that the learned potential PET-MAD searched, at 0 K with static nuclei. One-shot HSE06 is HSE06's energy and levels on r²SCAN+rVV10's orbitals, without self-consistency. The crystals' ionisation energies in HSE06, one-shot or self-consistent, against 9 from photoemission on oxides and GaN: 7% off on average (our mark is 10%), and 3 are too large in size; the changes between them are 71% off (mark 50%), and 24 of 27 go the right way. This missed our marks. A search with twice the effort, from another seed, found a lower form, by over 0.02 J/m², in 3 of 34 films with an ending or moved ions that keep their phase. The largest gain was 0.09 J/m², or 8% of their mean surface energy. The records give the forms so found, but a film with no such start may have missed as much. With hydrogen on the faces, the levels depend on which of several nearly tied arrangements is lowest. In 33 of our first 94 watered films with several forms, those within 0.1 eV of each other differed by over 0.5 eV in the vacuum's step, and by up to 1.9 eV, or 30% of an ionisation energy. One-shot gaps are wider than self-consistent ones by 10% in TiO2, 32% in CeO2, and within 5% of them in our other compounds that had both."], "members": [{"member": "HfO2", "r²SCAN+rVV10": 5.75, "one-shot HSE06": 6.49, "HSE06": 6.39}, {"member": "ZrO2", "r²SCAN+rVV10": 5.95, "one-shot HSE06": 6.68, "HSE06": 6.59}, {"member": "Hf0.5Zr0.5O2", "r²SCAN+rVV10": 5.84, "one-shot HSE06": 6.57, "HSE06": 6.48}], "agreement": {"margin": 0.05, "all methods": {"on_each_member's_sign": {"agree": 3, "disagree": 0}, "on_each_pair's_order": {"agree": 3, "disagree": 0}}, "one-shot HSE06 against r²SCAN+rVV10": {"on_each_member's_sign": {"agree": 3, "disagree": 0}, "on_each_pair's_order": {"agree": 3, "disagree": 0}, "mean_difference": 0.733, "mean_absolute_difference_as_percent_of_the_mean_size": 12.5, "mean_absolute_difference_in_changes_between_members_as_percent_of_their_mean_size": 5.0}, "HSE06 against r²SCAN+rVV10": {"on_each_member's_sign": {"agree": 3, "disagree": 0}, "on_each_pair's_order": {"agree": 3, "disagree": 0}, "mean_difference": 0.64, "mean_absolute_difference_as_percent_of_the_mean_size": 10.9, "mean_absolute_difference_in_changes_between_members_as_percent_of_their_mean_size": 0.0}}}, {"quantity": "the energy of the change from the bare film, against free NH3 and H2O at 0 K, in eV for each (O replaced by NH)", "methods_and_checks": ["Single points, in VASP unless another code is named, on r²SCAN+rVV10 structures that the learned potential PET-MAD searched, at 0 K with static nuclei. One-shot HSE06 is HSE06's energy and levels on r²SCAN+rVV10's orbitals, without self-consistency. It hasn't been checked against measurements. A search with twice the effort, from another seed, found a lower form, by over 0.02 J/m², in 3 of 34 films with an ending or moved ions that keep their phase. The largest gain was 0.09 J/m², or 8% of their mean surface energy. The records give the forms so found, but a film with no such start may have missed as much."], "members": [{"member": "HfO2", "r²SCAN+rVV10": 1.034, "r²SCAN": 1.075, "PBEsol": 0.934, "LDA": 0.911, "one-shot HSE06": 0.971, "HSE06": 0.968}, {"member": "ZrO2", "r²SCAN+rVV10": 1.079, "r²SCAN": 1.119, "PBEsol": 0.977, "LDA": 0.958, "one-shot HSE06": 1.018, "HSE06": 1.019}, {"member": "Hf0.5Zr0.5O2", "r²SCAN+rVV10": 1.059, "r²SCAN": 1.1, "PBEsol": 0.957, "LDA": 0.934, "one-shot HSE06": 0.996, "HSE06": 0.996}], "agreement": {"margin": 0.03, "all methods": {"on_each_member's_sign": {"agree": 3, "disagree": 0}, "on_each_pair's_order": {"agree": 1, "disagree": 0, "too_close_to_tell": 2}}, "r²SCAN against r²SCAN+rVV10": {"on_each_member's_sign": {"agree": 3, "disagree": 0}, "on_each_pair's_order": {"agree": 1, "disagree": 0, "too_close_to_tell": 2}, "mean_difference": 0.0407, "mean_absolute_difference_as_percent_of_the_mean_size": 3.8, "mean_absolute_difference_in_changes_between_members_as_percent_of_their_mean_size": null}, "PBEsol against r²SCAN+rVV10": {"on_each_member's_sign": {"agree": 3, "disagree": 0}, "on_each_pair's_order": {"agree": 1, "disagree": 0, "too_close_to_tell": 2}, "mean_difference": -0.101, "mean_absolute_difference_as_percent_of_the_mean_size": 9.6, "mean_absolute_difference_in_changes_between_members_as_percent_of_their_mean_size": null}, "LDA against r²SCAN+rVV10": {"on_each_member's_sign": {"agree": 3, "disagree": 0}, "on_each_pair's_order": {"agree": 1, "disagree": 0, "too_close_to_tell": 2}, "mean_difference": -0.123, "mean_absolute_difference_as_percent_of_the_mean_size": 11.6, "mean_absolute_difference_in_changes_between_members_as_percent_of_their_mean_size": null}, "one-shot HSE06 against r²SCAN+rVV10": {"on_each_member's_sign": {"agree": 3, "disagree": 0}, "on_each_pair's_order": {"agree": 1, "disagree": 0, "too_close_to_tell": 2}, "mean_difference": -0.0623, "mean_absolute_difference_as_percent_of_the_mean_size": 5.9, "mean_absolute_difference_in_changes_between_members_as_percent_of_their_mean_size": null}, "HSE06 against r²SCAN+rVV10": {"on_each_member's_sign": {"agree": 3, "disagree": 0}, "on_each_pair's_order": {"agree": 1, "disagree": 0, "too_close_to_tell": 2}, "mean_difference": -0.063, "mean_absolute_difference_as_percent_of_the_mean_size": 6.0, "mean_absolute_difference_in_changes_between_members_as_percent_of_their_mean_size": null}}}, {"quantity": "the mean surface stress, in N/m", "methods_and_checks": ["Single points, in VASP unless another code is named, on r²SCAN+rVV10 structures that the learned potential PET-MAD searched, at 0 K with static nuclei. One-shot HSE06 is HSE06's energy and levels on r²SCAN+rVV10's orbitals, without self-consistency. It hasn't been checked against measurements. A search with twice the effort, from another seed, found a lower form, by over 0.02 J/m², in 3 of 34 films with an ending or moved ions that keep their phase. The largest gain was 0.09 J/m², or 8% of their mean surface energy. The records give the forms so found, but a film with no such start may have missed as much."], "members": [{"member": "HfO2", "r²SCAN+rVV10": -0.23}, {"member": "ZrO2", "r²SCAN+rVV10": 0.22}, {"member": "Hf0.5Zr0.5O2", "r²SCAN+rVV10": -0.16}]}]}